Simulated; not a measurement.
{"formula": "Ag6SiO4(SO4)", "space_group": "I4_1/amd", "property": "pair of antisites", "of": {"defect": "Ag and Si on each other's sites", "charge": 0}, "method": {"name": "r²SCAN supercell, relaxed in a fixed cell", "program": "dft", "known_error": "It wasn't checked against measurement; in seven tests a larger cell changed it by up to 0.34 eV, and may change it by more where the two atoms aren't neighbours or leave their sites."}, "notes": ["Two nearby atoms of unlike elements, from among Ag and Si, were exchanged in a supercell of 64 atoms that repeats every 9.8 Å, and all atoms were relaxed in the fixed cell.", "Only the neutral defect was calculated, though in a crystal with a gap a charged one may cost less.", "An element's sites are numbered in the order in which the structure lists them.", "The remaining notes are on the crystal's structure and ground state.", "r²SCAN puts Cu's and Ag's filled d levels too high, so such a compound's gap is typically 0.8 to 1.5 eV too narrow, and can close."], "structure": {"origin_choice": 2, "cell": {"a": 6.934, "c": 18.055}, "sites": [["Ag", "8e", 0, 0.25, 0.1095], ["Ag", "16f", 0.2067, 0, 0], ["Si", "4a", 0, 0.75, 0.125], ["S", "4b", 0, 0.25, 0.375], ["O", "16h", 0, 0.0543, 0.8237], ["O", "16h", 0, 0.0749, 0.4224]], "relaxed_in": "r²SCAN", "starting_structure": "a measured one from the Crystallography Open Database"}, "values": {"energy_to_exchange_two_nearby_atoms_eV": 6.11}, "ground_state": {"method": "r²SCAN", "program": "dft", "energy_above_hull_meV_per_atom": 0, "magnetic_order": "none"}, "notes_on_the_results": {"notes": ["The cheapest pair is Ag2–Si (3.19 Å), whose exchange takes 6.11 eV.", "The mean distance to the atoms that were nearest to each site goes from 2.19 to 1.63 Å with Si on Ag2's site (2 O) and from 1.64 to 2.20 Å with Ag on Si's site (4 O, which end at 2.05 to 2.30 Å). The distances that shorten by 0.4 Å or more, to under 3.6 Å, are 2 O–Si from 2.19 to 1.63 Å, 1 Ag–Ag from 3.19 to 2.70 Å, 1 Ag–Si from 2.99 to 2.42 Å, 1 O–Si from 2.52 to 1.70 Å, 1 Ag–Ag from 3.48 to 3.00 Å, 1 Ag–O from 3.57 to 2.50 Å and 19 more, which may include new bonds. Besides, 1 Si, 1 Ag and 3 O move by 0.6 to 1.3 Å.", "The crystal's gap in r²SCAN is 0.09 eV, and the swap leaves no level deep in it, and no free electrons or holes.", "A learned potential (PET-OMat) gave DFT its first guesses. It also pushed the atoms around this pair to look for other minima, and the lowest that it reached in that way led DFT to a higher form. Also relaxed: Ag2–Si (3.19 Å) from a pushed guess, 0.06 eV higher; Ag1–Si (3.48 Å), 1.00 eV higher."]}, "run_times": {"this_property": ["The learned potential PET-OMat, relaxations of a supercell with an antisite pair (64 atoms, 2 defect positions): 1.9 min on 16 vCPUs (AMD EPYC).", "r²SCAN relaxation in a fixed cell, 5 runs (64 atoms, 16 k-points): from 77 s (7 steps) to 3.1 min (spin-polarised, 7 steps) on 16 vCPUs (AMD EPYC), summing to 8.8 min.", "r²SCAN single point, 10 runs: from 42 s (32 atoms, 360 k-points) to 5.7 min (64 atoms, 180 k-points) on 16 vCPUs (AMD EPYC), summing to 22 min.", "r²SCAN single point (32 atoms, 32 k-points): 12 s on 4 vCPUs (AMD EPYC).", "Together these used 8.8 vCPU-hours.", "Its runs, timed or not, include those on the perfect crystal."]}}